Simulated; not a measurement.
{"formula": "MgZrNiZn", "space_group": "F-43m", "property": "optical response and colour of a metal", "method": {"name": "r²SCAN", "program": "dft", "known_error": "In our tests on 21 metals, its reflectance near 633 nm missed the measured one by 4 percentage points in the median, but by 19 to 28 in copper, TiN and AuAl₂, and in an earlier test by 38 in VN."}, "notes": ["The spectrum is that of independent particles, without local fields or spin–orbit coupling. The free electrons' damping isn't calculated, but taken as 0.1 eV. The transitions between bands are smeared by 0.1 eV, and their lifetimes, which would smooth peaks and dips, are left out.", "A reflectance is a flat surface's at normal incidence, and the colour is that of its mirror reflection in daylight. They and ε are means over polarisations. The film is free-standing and has that mean ε, and the sunlight is AM1.5G. The sphere is far smaller than the wavelength, and a value for a range is a mean over photon energy. The dip is the lowest clear local minimum from 390 to 750 nm, and its place is only rough.", "The lowest plasmon is taken as the first energy at which ε₁ rises through zero with an ε₂ under 2, or under 5 if that zero is sharp. The strongest peak of energy loss can lie far higher. Over 8 eV ε₁ often grazes zero, so the plasmon can be many eV wide, and another zero could have counted. Its energy hasn't been tested against measurement."], "structure": {"cell": {"a": 6.355}, "sites": [["Mg", "4a", 0, 0, 0], ["Zr", "4b", 0.5, 0.5, 0.5], ["Ni", "4c", 0.25, 0.25, 0.25], ["Zn", "4d", 0.75, 0.75, 0.75]], "relaxed_in": "r²SCAN", "starting_structure": "a calculated one from the Open Quantum Materials Database"}, "values": {"unscreened_plasma_energy_of_free_electrons_eV": 3.31, "lowest_plasmon_eV": 13.61, "interband_onset_eV": null, "reflectance_percent": {"450 nm": 50, "550 nm": 45, "633 nm": 44, "650 nm": 45}, "permittivity_at_633_nm": {"ε1": 2.6, "ε2": 13}, "dip_in_reflectance": {"wavelength_nm": 580, "reflectance_percent": 42}, "interband_ε2": {"0.5 eV": 39, "0.75 eV": 63, "1 eV": 45, "1.25 eV": 33, "1.5 eV": 18, "2 eV": 13, "3 eV": 16, "5 eV": 8.4}, "colour_CIELAB": {"L*": 73, "a*": -1, "b*": -6, "C*": 6}, "sunlight_absorbed_by_an_opaque_piece_percent": 44, "daylight_through_a_10_nm_film_percent": 28, "absorption_of_a_small_sphere_in_water_um2_per_um3": {"400 to 700 nm": 14, "700 to 1350 nm": 6.2}, "mean_interband_ε2_from_800_to_2500_nm": 41}, "ground_state": {"method": "r²SCAN", "program": "dft", "energy_above_hull_meV_per_atom": 47, "magnetic_order": "none"}, "notes_on_the_results": {"notes": ["The mean ε₁ first rises through zero at 0.42 eV, but with an ε₂ of 54 that is too damped to count as a plasmon. The lowest zero that is sharp, or has little loss, is the plasmon at 13.61 eV.", "Up to 8 eV, the mean ε₂ of the transitions between bands has local peaks of 63 at 0.8 eV, 19 at 2.5 eV and 7.5 at 6.3 eV. It is already over 1 at 0.3 eV, the lowest energy that is looked at, so no onset is given. A clear window, in which it stays under 1 just above the plasmon, is looked for only where the plasmon lies under 5 eV.", "Between 0.5 and 5 eV, a small sphere of it in water absorbs with its most prominent peak at 1.84 eV, where its cross-section for each volume is 13 μm² per μm³ and ε is 0.43 + 14i. By 5 eV that cross-section has risen further, to 64. The sphere's plasmon needs ε₁ near −3.5 and a small ε₂."]}, "run_times": {"this_property": ["r²SCAN single point with independent-particle optics (4 atoms, 1,024 k-points, 57 bands, k·p interpolation between the k-points): 24 s on 4 vCPUs (AMD EPYC)."]}}